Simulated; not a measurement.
{"material": "amorphous Zn₆₉Ga₂₀Sn₁₁ oxide", "family": "amorphous oxide semiconductors", "design": {"base": "Zn", "second": "Sn", "second_percent": 11, "third": "Ga", "third_percent": 20, "fourth": null, "fourth_percent": 0}, "nominal_atomic_percent": {"Ga": 9.05, "O": 54.75, "Sn": 4.98, "Zn": 31.22}, "method": "One cell of this glass, which learned potentials quenched from the melt and DFT then relaxed. One cell's values scatter about the glass's. Springs kept the hot anions from pairing. So fast a quench leaves more disorder than a real glass has, and the composition may really crystallise or unmix. VASP then calculated the cells in r²SCAN+rVV10 at one k-point, without spin. A cell counts as relaxed if no force is over 0.15 eV/Å. A learned potential proposes how the ions follow a strain or a field, and directions in which it slides are pinned. That can leave one cell's modulus a fifth too high. The moduli are Voigt's averages, an upper bound. Neighbours are counted within 1.32 times the cation's usual distance to its three nearest anions, and their means are over the cations. The mean bond length averages each kind of bond's median. The formation energy is from the elements' crystals and molecules, whose runs had their own cutoff and k-meshes, with no correction. The electrons' responses are plain r²SCAN's. ε∞ is from our DFT code, by perturbation theory on a 3×3×3 mesh, with the cells as VASP had relaxed them. The ions' part of κ is VASP's, with Born charges from a finite field at one k-point. The spectrum is VASP's, of independent electrons on a 3×3×3 mesh, with the empty bands raised by HSE06's shift. Tauc's line is fitted where α is 30,000 to 200,000 per cm, and no gap is given where it ends well below the cells' lowest transitions. The index is at 633 nm, from our DFT code's ε∞, with that spectrum's dispersion.", "check_against_measurements": {"summary": "Against measurements on dense films and bulk glasses of oxides and oxynitrides, this method's mean error, and its root-mean-square error in a change, were: density 1% low and 5% (45 cases); Young's modulus 18% low and 21% (29 cases); index 1% high and 3% (34 cases); dielectric constant κ 3% low and 37% (76 cases); Tauc gap 13% low and 23% (31 cases, and 1 with no value). Over amorphous materials of all sorts, they were 1% high and 2% for 50 bond lengths, and 1% high and 13% for 53 coordination numbers. No formation energy or thermal conductivity was compared. Those cases had ε∞ from VASP's finite field at one k-point, so the index and κ with our DFT code's ε∞ haven't been compared with measurements.", "properties": {"density": {"bar": "met", "least_change_taken_as_resolved": "12%"}, "Young's modulus": {"bar": "missed, with an error in a change of 21% (23% among films), against a bar of 11% and 64% for predicting no change", "least_change_taken_as_resolved": "26%"}, "refractive index": {"bar": "missed, with an error in a change of 4.1% among films, against a bar of 3.5% and 19% for predicting no change", "least_change_taken_as_resolved": "7%"}, "dielectric constant κ": {"bar": "missed, with an error in a change of 37% (45% among films), against a bar of 15% and 90% for predicting no change", "least_change_taken_as_resolved": "57%"}, "mean bond length": {"bar": "missed, with an error in a change of 2.7% among films, against a bar of 2% and 22% for predicting no change", "least_change_taken_as_resolved": "4%"}, "mean coordination number": {"bar": "missed, with an error in a change of 13% (15% among films), against a bar of 10% and 69% for predicting no change", "least_change_taken_as_resolved": "17%"}}}, "atoms_in_the_cell": {"Ga": 10, "O": 57, "Sn": 5, "Zn": 32}, "density_g_per_cm3": 5.907, "youngs_modulus_gpa": 103.479, "mean_coordination": 4.511, "mean_bond_length_angstrom": 1.978, "formation_energy_ev_per_atom": -1.698, "static_dielectric_constant": 14.737, "refractive_index": 2.108, "bulk_modulus_gpa": 110.541, "shear_modulus_gpa": 38.497, "electronic_dielectric_constant": 4.219, "hse06_gap_between_levels_at_gamma_ev": 2.456, "failures": [], "structure_from_the_learned_potential": {"cubic_cell_side_angstrom": 10.699, "positions_angstrom": {"Ga": [[4.952, 8.59, 9.753], [2.368, 7.809, 0.504], [9.148, 1.347, 0.367], [3.873, 9.631, 5.652], [2.016, 8.255, 8.225], [7.572, 6.658, 4.406], [5.915, 6.615, 1.231], [0.274, 3.364, 5.591], [4.944, 3.57, 7.168], [7.542, 7.431, 9.175]], "O": [[1.435, 6.615, 7.137], [8.827, 6.183, 9.476], [7.344, 1.328, 7.478], [9.692, 5.219, 1.431], [5.55, 10.451, 5.827], [1.128, 6.809, 1.566], [6.443, 5.17, 0.296], [10.325, 0.837, 7.628], [10.207, 0.014, 10.256], [0.909, 3.779, 7.404], [7.055, 9.574, 3.087], [5.805, 7.062, 8.569], [0.032, 1.536, 5.044], [4.522, 9.956, 0.796], [3.678, 4.583, 10.191], [4.017, 6.897, 1.586], [8.829, 2.814, 9.866], [4.467, 3.972, 2.619], [8.703, 10.009, 5.66], [3.39, 7.687, 9.68], [5.45, 1.193, 2.834], [7.994, 9.042, 8.497], [4.891, 2.946, 5.445], [6.37, 6.762, 2.973], [6.498, 4.196, 7.914], [1.362, 2.463, 9.76], [9.428, 6.133, 6.698], [0.712, 5.04, 9.812], [7.611, 0.336, 0.68], [5.279, 10.195, 8.899], [6.479, 8.055, 0.131], [3.807, 9.006, 3.876], [9.269, 3.227, 6.619], [0.347, 8.909, 7.295], [10.253, 2.258, 1.505], [3.726, 4.953, 7.513], [4.314, 6.002, 5.07], [0.64, 9.136, 4.714], [9.687, 10.589, 2.542], [2.091, 3.655, 5.01], [3.563, 8.351, 6.908], [2.21, 1.28, 2.8], [9.291, 7.34, 4.176], [0.892, 7.929, 9.867], [10.108, 4.241, 4.158], [7.264, 4.852, 4.792], [3.644, 2.371, 7.865], [2.348, 10.071, 8.868], [5.702, 2.363, 10.328], [1.324, 6.556, 4.369], [9.345, 8.161, 0.948], [1.712, 4.238, 2.053], [7.58, 3.006, 2.001], [6.625, 7.581, 5.68], [7.779, 1.802, 4.496], [1.854, 9.279, 1.58], [2.76, 0.334, 6.126]], "Sn": [[8.866, 1.262, 6.128], [2.423, 3.924, 8.814], [0.005, 7.458, 5.822], [0.375, 5.482, 2.936], [10.314, 6.641, 0.077]], "Zn": [[6.982, 9.336, 5.042], [0.271, 1.287, 3.042], [8.161, 4.23, 0.586], [10.64, 5.543, 8.065], [7.597, 0.924, 2.664], [5.33, 5.245, 9.365], [1.863, 8.484, 3.4], [4.489, 7.174, 3.579], [5.841, 1.415, 4.739], [2.575, 5.541, 5.853], [5.67, 2.87, 1.521], [5.195, 9.96, 2.675], [7.779, 9.146, 1.293], [0.574, 3.541, 0.557], [6.74, 10.217, 7.614], [3.718, 0.451, 8.16], [7.065, 2.535, 8.978], [5.356, 4.535, 4.255], [8.015, 4.736, 6.646], [5.03, 7.013, 6.706], [1.112, 0.623, 9.39], [5.768, 0.517, 10.631], [10.207, 2.705, 8.441], [0.825, 10.572, 6.154], [2.826, 3.022, 3.184], [9.456, 9.341, 3.922], [10.65, 9.578, 1.11], [8.327, 3.559, 3.672], [3.012, 2.177, 5.81], [9.742, 9.758, 8.506], [3.369, 5.032, 1.315], [3.029, 0.168, 1.592]]}}, "structure_relaxed_by_dft": {"cubic_cell_side_angstrom": 10.648, "positions_angstrom": {"Ga": [[4.916, 8.55, 9.705], [2.372, 7.813, 0.508], [9.098, 1.362, 0.386], [3.84, 9.579, 5.608], [2.016, 8.195, 8.193], [7.566, 6.597, 4.37], [5.878, 6.583, 1.222], [0.263, 3.36, 5.585], [4.931, 3.542, 7.126], [7.509, 7.366, 9.126]], "O": [[1.419, 6.563, 7.134], [8.816, 6.122, 9.417], [7.286, 1.307, 7.434], [9.625, 5.218, 1.444], [5.522, 10.385, 5.788], [1.125, 6.824, 1.596], [6.422, 5.149, 0.277], [10.267, 0.831, 7.603], [10.164, 0.032, 10.215], [0.894, 3.778, 7.393], [7.028, 9.518, 3.055], [5.773, 7.021, 8.516], [0.035, 1.528, 5.034], [4.49, 9.893, 0.754], [3.657, 4.553, 10.178], [3.989, 6.902, 1.582], [8.791, 2.819, 9.821], [4.448, 3.974, 2.588], [8.663, 9.935, 5.63], [3.372, 7.598, 9.621], [5.389, 1.175, 2.795], [7.981, 8.973, 8.448], [4.855, 2.921, 5.403], [6.343, 6.726, 2.962], [6.481, 4.184, 7.872], [1.368, 2.453, 9.74], [9.364, 6.13, 6.65], [0.729, 5.035, 9.795], [7.559, 0.332, 0.648], [5.262, 10.137, 8.824], [6.458, 8.014, 0.117], [3.783, 8.958, 3.832], [9.212, 3.208, 6.607], [0.36, 8.876, 7.263], [10.199, 2.275, 1.531], [3.726, 4.939, 7.499], [4.305, 5.955, 5.053], [0.631, 9.105, 4.677], [9.618, 10.56, 2.525], [2.079, 3.658, 5.001], [3.529, 8.286, 6.854], [2.211, 1.298, 2.811], [9.297, 7.256, 4.1], [0.872, 7.925, 9.829], [10.048, 4.231, 4.156], [7.237, 4.793, 4.752], [3.619, 2.361, 7.835], [2.365, 10.003, 8.849], [5.638, 2.367, 10.248], [1.348, 6.536, 4.376], [9.302, 8.116, 0.952], [1.674, 4.258, 2.085], [7.538, 2.963, 1.967], [6.636, 7.519, 5.667], [7.74, 1.773, 4.469], [1.851, 9.289, 1.566], [2.74, 0.334, 6.102]], "Sn": [[8.817, 1.245, 6.104], [2.412, 3.919, 8.789], [0.018, 7.437, 5.805], [0.331, 5.51, 2.958], [10.28, 6.614, 0.087]], "Zn": [[6.944, 9.268, 4.995], [0.274, 1.29, 3.049], [8.128, 4.224, 0.573], [10.548, 5.52, 8.045], [7.557, 0.901, 2.644], [5.283, 5.215, 9.313], [1.848, 8.44, 3.363], [4.466, 7.129, 3.576], [5.8, 1.395, 4.698], [2.568, 5.521, 5.836], [5.623, 2.853, 1.49], [5.169, 9.881, 2.63], [7.738, 9.104, 1.25], [0.583, 3.538, 0.582], [6.726, 10.126, 7.553], [3.708, 0.443, 8.095], [7.036, 2.52, 8.932], [5.345, 4.496, 4.223], [7.969, 4.72, 6.612], [5.014, 6.962, 6.672], [1.139, 0.615, 9.37], [5.739, 0.515, 10.533], [10.169, 2.678, 8.421], [0.814, 10.527, 6.128], [2.812, 3.047, 3.184], [9.406, 9.279, 3.876], [10.601, 9.548, 1.106], [8.31, 3.512, 3.624], [2.975, 2.174, 5.798], [9.719, 9.703, 8.502], [3.309, 5.043, 1.328], [3.039, 0.212, 1.583]]}}, "run_times": ["r²SCAN response to a field in our DFT code, 4 runs (97 to 104 atoms): 28 to 40 s each on one H100."]}